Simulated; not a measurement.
{"formula": "ZnGaON", "space_group": "Pca2_1", "property": "shifts of the vibrations at Γ with pressure", "method": {"name": "harmonic modes at Γ, from force constants by perturbation theory in r²SCAN, in cells with 2% less and more volume, with the shape and atoms relaxed", "program": "The DFT code, with our own scripts for the modes and their slopes", "known_error": "In our tests on 14 insulators without moments, half of 62 measured slopes, all under 10 cm⁻¹ per GPa, were met within 0.4, and nine in ten within 1.1."}, "notes": ["A Grüneisen parameter is −d ln ν/d ln V, and a slope is that times the frequency over the bulk modulus, both at zero pressure and 0 K.", "In our tests, two codes' Grüneisen parameters differed by up to 0.15 for lines above 170 cm⁻¹, and mostly by up to 0.4 for those from 90 to 150, and none under 90 was compared. For a line near 90 cm⁻¹ that pressure softens fast, they were −5.9 and −4.4.", "Polar modes are taken at their transverse frequencies.", "The remaining notes are on the crystal's structure and ground state.", "The gap of an oxide of Zn, Cd, In or tetravalent Sn in r²SCAN is often half the real one."], "values": {"highest_mode_slope_cm-1_per_GPa": 5.1, "highest_mode_gruneisen_parameter": 1.22, "least_gruneisen_parameter_of_modes_from_50_cm-1": -0.8, "modes": [{"frequency_cm-1": 110, "symmetry": "B1", "allowed_in": "Raman and infrared", "gruneisen_parameter": -0.8, "slope_cm-1_per_GPa": -0.5, "kinetic_energy_and_motion": "Zn 59%, Ga 29%"}, {"frequency_cm-1": 114, "symmetry": "A1", "allowed_in": "Raman and infrared", "gruneisen_parameter": -0.6, "slope_cm-1_per_GPa": -0.4, "kinetic_energy_and_motion": "Zn 64%, Ga 24%"}, {"frequency_cm-1": 117, "symmetry": "A2", "allowed_in": "Raman", "gruneisen_parameter": -0.7, "slope_cm-1_per_GPa": -0.5, "kinetic_energy_and_motion": "Zn 59%, Ga 29%"}, {"frequency_cm-1": 136, "symmetry": "B2", "allowed_in": "Raman and infrared", "gruneisen_parameter": 0.4, "slope_cm-1_per_GPa": 0.3, "kinetic_energy_and_motion": "Zn 83%"}, {"frequency_cm-1": 142, "symmetry": "A2", "allowed_in": "Raman", "gruneisen_parameter": 0.4, "slope_cm-1_per_GPa": 0.3, "kinetic_energy_and_motion": "Zn 80%"}, {"frequency_cm-1": 142, "symmetry": "A1", "allowed_in": "Raman and infrared", "gruneisen_parameter": 0.4, "slope_cm-1_per_GPa": 0.3, "kinetic_energy_and_motion": "Zn 57%, Ga 35%"}, {"frequency_cm-1": 154, "symmetry": "A2", "allowed_in": "Raman", "gruneisen_parameter": 0.4, "slope_cm-1_per_GPa": 0.4, "kinetic_energy_and_motion": "Zn 65%, Ga 28%"}, {"frequency_cm-1": 159, "symmetry": "B1", "allowed_in": "Raman and infrared", "gruneisen_parameter": 0.3, "slope_cm-1_per_GPa": 0.3, "kinetic_energy_and_motion": "Ga 50%, Zn 42%"}, {"frequency_cm-1": 163, "symmetry": "A1", "allowed_in": "Raman and infrared", "gruneisen_parameter": 0.0, "slope_cm-1_per_GPa": 0.0, "kinetic_energy_and_motion": "Zn 55%, Ga 37%"}, {"frequency_cm-1": 184, "symmetry": "B2", "allowed_in": "Raman and infrared", "gruneisen_parameter": 0.74, "slope_cm-1_per_GPa": 0.8, "kinetic_energy_and_motion": "Zn 76%, Ga 20%"}, {"frequency_cm-1": 188, "symmetry": "B1", "allowed_in": "Raman and infrared", "gruneisen_parameter": 0.81, "slope_cm-1_per_GPa": 0.9, "kinetic_energy_and_motion": "Zn 78%, Ga 19%"}, {"frequency_cm-1": 205, "symmetry": "A1", "allowed_in": "Raman and infrared", "gruneisen_parameter": 0.62, "slope_cm-1_per_GPa": 0.7, "kinetic_energy_and_motion": "Ga 63%, Zn 31%"}, {"frequency_cm-1": 215, "symmetry": "A2", "allowed_in": "Raman", "gruneisen_parameter": 0.57, "slope_cm-1_per_GPa": 0.7, "kinetic_energy_and_motion": "Ga 81%"}, {"frequency_cm-1": 218, "symmetry": "B2", "allowed_in": "Raman and infrared", "gruneisen_parameter": 0.69, "slope_cm-1_per_GPa": 0.9, "kinetic_energy_and_motion": "Ga 76%, Zn 18%"}, {"frequency_cm-1": 242, "symmetry": "B2", "allowed_in": "Raman and infrared", "gruneisen_parameter": 0.96, "slope_cm-1_per_GPa": 1.4, "kinetic_energy_and_motion": "Zn 49%, Ga 44%"}, {"frequency_cm-1": 248, "symmetry": "A1", "allowed_in": "Raman and infrared", "gruneisen_parameter": 0.97, "slope_cm-1_per_GPa": 1.4, "kinetic_energy_and_motion": "Ga 62%, Zn 31%"}, {"frequency_cm-1": 255, "symmetry": "A2", "allowed_in": "Raman", "gruneisen_parameter": 1.0, "slope_cm-1_per_GPa": 1.5, "kinetic_energy_and_motion": "Zn 49%, Ga 47%"}, {"frequency_cm-1": 257, "symmetry": "B1", "allowed_in": "Raman and infrared", "gruneisen_parameter": 1.1, "slope_cm-1_per_GPa": 1.7, "kinetic_energy_and_motion": "Zn 52%, Ga 45%"}, {"frequency_cm-1": 292, "symmetry": "A2", "allowed_in": "Raman", "gruneisen_parameter": 0.94, "slope_cm-1_per_GPa": 1.6, "kinetic_energy_and_motion": "Ga 78%, Zn 19%"}, {"frequency_cm-1": 299, "symmetry": "B2", "allowed_in": "Raman and infrared", "gruneisen_parameter": 1.1, "slope_cm-1_per_GPa": 1.9, "kinetic_energy_and_motion": "Ga 79%, Zn 18%"}, {"frequency_cm-1": 322, "symmetry": "B1", "allowed_in": "Raman and infrared", "gruneisen_parameter": 0.96, "slope_cm-1_per_GPa": 1.8, "kinetic_energy_and_motion": "Ga 86%"}, {"frequency_cm-1": 363, "symmetry": "A1", "allowed_in": "Raman and infrared", "gruneisen_parameter": 2.34, "slope_cm-1_per_GPa": 5.0, "kinetic_energy_and_motion": "O 87%"}, {"frequency_cm-1": 405, "symmetry": "B1", "allowed_in": "Raman and infrared", "gruneisen_parameter": 2.07, "slope_cm-1_per_GPa": 4.9, "kinetic_energy_and_motion": "O 86%"}, {"frequency_cm-1": 410, "symmetry": "A2", "allowed_in": "Raman", "gruneisen_parameter": 2.09, "slope_cm-1_per_GPa": 5.0, "kinetic_energy_and_motion": "O 92%"}, {"frequency_cm-1": 413, "symmetry": "B2", "allowed_in": "Raman and infrared", "gruneisen_parameter": 2.08, "slope_cm-1_per_GPa": 5.0, "kinetic_energy_and_motion": "O 93%"}, {"frequency_cm-1": 429, "symmetry": "A1", "allowed_in": "Raman and infrared", "gruneisen_parameter": 2.04, "slope_cm-1_per_GPa": 5.2, "kinetic_energy_and_motion": "O 87%"}, {"frequency_cm-1": 456, "symmetry": "B2", "allowed_in": "Raman and infrared", "gruneisen_parameter": 1.76, "slope_cm-1_per_GPa": 4.7, "kinetic_energy_and_motion": "O 74%"}, {"frequency_cm-1": 465, "symmetry": "A2", "allowed_in": "Raman", "gruneisen_parameter": 1.8, "slope_cm-1_per_GPa": 4.9, "kinetic_energy_and_motion": "O 91%"}, {"frequency_cm-1": 468, "symmetry": "B1", "allowed_in": "Raman and infrared", "gruneisen_parameter": 1.72, "slope_cm-1_per_GPa": 4.7, "kinetic_energy_and_motion": "O 96%"}, {"frequency_cm-1": 488, "symmetry": "A2", "allowed_in": "Raman", "gruneisen_parameter": 1.73, "slope_cm-1_per_GPa": 5.0, "kinetic_energy_and_motion": "O 75%; stretches Ga–O"}, {"frequency_cm-1": 490, "symmetry": "B1", "allowed_in": "Raman and infrared", "gruneisen_parameter": 1.7, "slope_cm-1_per_GPa": 4.9, "kinetic_energy_and_motion": "O 71%, N 16%; stretches Ga–O"}, {"frequency_cm-1": 501, "symmetry": "B2", "allowed_in": "Raman and infrared", "gruneisen_parameter": 1.62, "slope_cm-1_per_GPa": 4.8, "kinetic_energy_and_motion": "O 87%; stretches Ga–O"}, {"frequency_cm-1": 528, "symmetry": "A1", "allowed_in": "Raman and infrared", "gruneisen_parameter": 1.6, "slope_cm-1_per_GPa": 5.0, "kinetic_energy_and_motion": "O 64%, N 27%; stretches Ga–O"}, {"frequency_cm-1": 589, "symmetry": "A1", "allowed_in": "Raman and infrared", "gruneisen_parameter": 1.37, "slope_cm-1_per_GPa": 4.8, "kinetic_energy_and_motion": "N 70%, O 21%; stretches Ga–N"}, {"frequency_cm-1": 589, "symmetry": "A2", "allowed_in": "Raman", "gruneisen_parameter": 1.28, "slope_cm-1_per_GPa": 4.4, "kinetic_energy_and_motion": "N 78%, O 18%"}, {"frequency_cm-1": 594, "symmetry": "B1", "allowed_in": "Raman and infrared", "gruneisen_parameter": 1.28, "slope_cm-1_per_GPa": 4.5, "kinetic_energy_and_motion": "N 76%, O 20%"}, {"frequency_cm-1": 611, "symmetry": "B1", "allowed_in": "Raman and infrared", "gruneisen_parameter": 1.3, "slope_cm-1_per_GPa": 4.7, "kinetic_energy_and_motion": "N 85%; stretches Ga–N"}, {"frequency_cm-1": 615, "symmetry": "A1", "allowed_in": "Raman and infrared", "gruneisen_parameter": 1.31, "slope_cm-1_per_GPa": 4.8, "kinetic_energy_and_motion": "N 84%; stretches Ga–N"}, {"frequency_cm-1": 626, "symmetry": "B2", "allowed_in": "Raman and infrared", "gruneisen_parameter": 1.25, "slope_cm-1_per_GPa": 4.6, "kinetic_energy_and_motion": "N 83%"}, {"frequency_cm-1": 653, "symmetry": "A1", "allowed_in": "Raman and infrared", "gruneisen_parameter": 1.23, "slope_cm-1_per_GPa": 4.7, "kinetic_energy_and_motion": "N 88%; stretches Ga–N"}, {"frequency_cm-1": 653, "symmetry": "B2", "allowed_in": "Raman and infrared", "gruneisen_parameter": 1.21, "slope_cm-1_per_GPa": 4.7, "kinetic_energy_and_motion": "N 85%; stretches Ga–N"}, {"frequency_cm-1": 662, "symmetry": "A2", "allowed_in": "Raman", "gruneisen_parameter": 1.31, "slope_cm-1_per_GPa": 5.1, "kinetic_energy_and_motion": "N 93%; stretches Ga–N"}, {"frequency_cm-1": 679, "symmetry": "A2", "allowed_in": "Raman", "gruneisen_parameter": 1.19, "slope_cm-1_per_GPa": 4.8, "kinetic_energy_and_motion": "N 92%; stretches Ga–N"}, {"frequency_cm-1": 701, "symmetry": "B2", "allowed_in": "Raman and infrared", "gruneisen_parameter": 1.19, "slope_cm-1_per_GPa": 4.9, "kinetic_energy_and_motion": "N 94%; stretches Ga–N"}, {"frequency_cm-1": 709, "symmetry": "B1", "allowed_in": "Raman and infrared", "gruneisen_parameter": 1.22, "slope_cm-1_per_GPa": 5.1, "kinetic_energy_and_motion": "N 97%; stretches Ga–N"}], "bulk_modulus_GPa": 170, "percent_change_of_axes_for_1_percent_of_volume": {"a": 0.33, "b": 0.35, "c": 0.32}}, "structure": {"cell": {"a": 5.561, "b": 6.41, "c": 5.206}, "sites": [["Zn", "4a", 0.0792, 0.1336, 0], ["Ga", "4a", 0.0876, 0.6168, 0.0008], ["O", "4a", 0.0735, 0.1325, 0.3904], ["N", "4a", 0.0905, 0.6184, 0.3694]], "relaxed_in": "r²SCAN", "starting_structure": "a calculated one from the Open Quantum Materials Database"}, "ground_state": {"method": "r²SCAN", "program": "dft", "energy_above_hull_meV_per_atom": 10, "magnetic_order": "none"}, "notes_on_the_results": {"notes": ["A separate calculation of its harmonic spectrum, by frozen waves, found no imaginary mode at its own wavevectors.", "The remaining notes are on the crystal's structure and ground state.", "The crystal lies 10 meV per atom above another structure of this formula, one from our own calculations in space group P3m1."]}, "run_times": {"this_property": ["r²SCAN relaxation in a fixed cell, 6 runs (16 atoms, 200 k-points): from 15 s (2 steps) to 26 s (5 steps) on 16 vCPUs (AMD EPYC), summing to 1.9 min.", "r²SCAN DFPT Γ-point phonons with their ground state, 3 runs (16 atoms, 96 k-points): 29 to 47 s each on 16 vCPUs (AMD EPYC), summing to 2.0 min.", "Together these used 62 vCPU-minutes."]}}